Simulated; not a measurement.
{"molecule": "IrOI", "what": "How iodooxoiridium ionises, takes up an electron and breaks into ions, in the gas", "formula": "IIrO", "about": "Each species is calculated as one molecule in vacuum, in its lowest form found. Molecules are chosen to fill series, and some have never been made.", "series": ["The ions of MOI, in the gas", "The ions of Ir(O)X, in the gas", "The ions of IrOₙI, in the gas", "The ions of IrOIₙ, in the gas", "Ions by the loss of O from MOI, in the gas", "Ions by the loss of O from Ir(O)X, in the gas", "Ions by the loss of O from IrOIₙ, in the gas", "Ions by the loss of I from MOI, in the gas", "Ions by the loss of X from Ir(O)X, in the gas", "Ions by the loss of I from IrOₙI, in the gas"], "method": {"program": "PySCF 2.15.1, with density fitting. Our own code converges most of its orbitals, by direct minimisation, moves the atoms, and does some of its sums in a faster order.", "structures": "Relaxed in ωB97X-D3(BJ) and def2-TZVP (def2-SVP on C and H past 12 atoms), with core potentials beyond Kr, and with diffuse s and p functions for an anion. Differences of its forces gave the harmonic vibrations. Hirshfeld's charges and spins rest on spherical, spin-restricted Hartree–Fock atoms in their ground configurations, with fractional fillings.", "search": "A neutral's shapes, conformers and spins were searched with the learned potential OrbMol-v2, and then with DFT. Each ion was relaxed in its likely spins, first in def2-SVP, from the neutral's structure, from forms that the potential proposed and, with up to 8 atoms, from stretched and bent ones. It's the lowest form that any start reached, even if its bonds changed. Other isomers weren't searched for, and may lie lower.", "energies": "Differences of single points on those structures, with all electrons and scalar relativity (X2C), in x2c-TZVPPall with diffuse s, p and d functions (on H, x2c-TZVPall with a diffuse s). Each electronic state is the lowest found in ωB97X-D3(BJ), and the other methods start from it. Open shells are unrestricted, and so is a singlet where that was found to lower it. The main method is ωB97M-V, whose VV10 term is added after convergence, and B2GP-PLYP is a double hybrid. Each species has the spin that is lowest in ωB97M-V, unless all three other functionals put another lower. PBE0, and r²SCAN more so, tend to spread a hole or an extra electron too widely, which makes such ions too stable. An anion counts only if it holds its electron, in ωB97M-V and at its own structure, since the energy of one that doesn't depends on the basis.", "CCSD(T)": "On BHandHLYP's determinant of the same state, in x2c-QZVPPall with diffuse s to f functions (on H, x2c-TZVPPall with diffuse s and p). The empty orbitals are cut to the natural ones with fillings over about 10⁻⁴, and MP2 adds the rest. The valence is correlated, with the outer core of groups 1 to 12 and the filled d shell of groups 13 and 14. It isn't extrapolated to a complete basis.", "shared_terms": "Every method's value includes the same spin–orbit shift, from two-component X2C with Boettger's screening, in a split-valence basis, with 30% exact and 70% non-collinear Slater exchange, whose spin part is scaled where a transition metal's spin would otherwise change. In tests that scaling itself lowered a state by up to 0.14 eV (2% of an ionisation energy), and which states had it isn't recorded. The shift can also miss much of a degenerate level's lowering, which matters most in small radicals of heavy metals. Adiabatic values and thresholds are for 0 K, with the same unscaled zero-point energies. Vertical ones have none. An affinity is positive where the anion lies below the neutral.", "neutrals_whose_search_was_refined_in_PBE0-D3(BJ)_in_dft": ["IrI"]}, "checks_against_measurements": ["On 24 measured vertical ionisation energies of transition metals' compounds (d⁰ and d¹⁰ halides and oxides, metallocenes and two carbonyls), ωB97M-V is off by a mean of 0.22 eV (2.3%), which passes the limit of 5% that was set beforehand, as do its trends. It had no case like this one, so this counts as unchecked.", "On 23 measured adiabatic ionisation energies of transition metals' compounds (small oxides, carbonyls, Cp compounds and three monofluorides), ωB97M-V is off by a mean of 0.22 eV (2.9%), which passes the limit of 5% that was set beforehand, as do its trends. It had no case like this one, so this counts as unchecked.", "On 36 measured adiabatic electron affinities of transition metals' compounds (mostly oxides and carbonyls, with only two halides), ωB97M-V is off by a mean of 0.20 eV (9.8%), which passes the limit of 12% that was set beforehand, as do its trends. It had no case like this one, so this counts as unchecked.", "On 14 measured vertical detachment energies (two thirds of them of metal halides' closed-shell anions), ωB97M-V is off by a mean of 0.13 eV (2.7%), but that is too few to judge. It gave no value for 1 more. Its mean signed error is -2.0%, and its largest is 0.22 eV. Its differences between related molecules are 17% off, and 5 of the 5 that are clearly not zero have the right sign. The other methods' mean errors are PBE0-D3(BJ) 11.1% on 14, r²SCAN-D4 15.0% on 14, B2GP-PLYP-D3(BJ) 5.4% on 14, CCSD(T) 1.2% on 14.", "On 16 measured thresholds of dissociative ionisation (of halomethanes, three hydrides and three carbonyls), ωB97M-V is off by a mean of 0.25 eV (2.1%), which passes the limit of 3% that was set beforehand, as do its trends. It had no case like this one, so this counts as unchecked.", "Vertical affinities and the other thresholds have no check of their own."], "check_of_the_search": "120 of these molecules, of up to 25 atoms, were drawn at random and calculated again from other starts, with twice the search. Of 63 main-group ones, 59 kept their ionisation energies and adiabatic affinity within 0.05 eV (about 0.5% of an ionisation energy), and in 1 a value changed by over 0.2 eV or only one search found the ion. Of 57 with a transition metal, 54 kept their ionisation energies and adiabatic affinity within 0.05 eV (about 0.5% of an ionisation energy), and in none a value changed by over 0.2 eV or only one search found the ion.", "check_in_a_second_code": "Psi4 1.11 repeated ωB97M-V's single points for 56 small molecules drawn at random, from its own first guess and with no search for the electronic state. Of 99 adiabatic ionisation energies and affinities, 88 agree within 0.02 eV (about 0.2% of an ionisation energy, or 1% of an affinity), and 9 differ by over 0.1 eV. In 8 of those Psi4's total energies are the higher, as they would be if it stopped in a higher state. The median difference is 0.3 meV. ", "doubts": ["ωB97X-D3(BJ)'s bonds from iodine to heavy atoms are often 1 to 2% shorter than PBE0-D3(BJ)'s, and probably too short and stiff. We estimate that this lowers every method's vertical affinity and detachment energy by about 0.05 eV for each iodine, and by up to 0.3 eV (10 to 17%) in SnI4.", "Some of these results are doubtful; see the notes after them."], "ionisation": {"vertical_ionisation_energy": {"eV": {"ωB97M-V": 9.46, "PBE0-D3(BJ)": 9.27, "r²SCAN-D4": 9.17, "B2GP-PLYP-D3(BJ)": 9.44, "CCSD(T)": 9.36}, "agreement": "They agree on its sign, and span 0.29 eV (3% of ωB97M-V's).", "of_which_eV": {"spin–orbit": 0.17}}, "adiabatic_ionisation_energy": {"eV": {"ωB97M-V": 9.36, "PBE0-D3(BJ)": 9.16, "r²SCAN-D4": 9.06, "B2GP-PLYP-D3(BJ)": 9.29, "CCSD(T)": 9.33}, "agreement": "They agree on its sign, and span 0.30 eV (3% of ωB97M-V's).", "of_which_eV": {"zero-point": 0.0, "spin–orbit": 0.13}}, "the_ion's_relaxation_from_the_neutral's_structure_in_ωB97M-V_eV": -0.06, "the_orbital_that_is_emptied_in_ωB97M-V": {"percent_on": {"Ir 5d": 43, "Ir 6s": 29, "O 2p": 25}, "rms_radius_Å": 1.5, "note": "One of the two states is a broken-symmetry singlet, which can make this orbital too local.", "without_that_electron_it_is_a": "doublet"}}, "attachment": {"vertical_electron_affinity": {"eV": {"ωB97M-V": 2.55, "PBE0-D3(BJ)": 2.48, "r²SCAN-D4": 2.39, "B2GP-PLYP-D3(BJ)": 2.42, "CCSD(T)": 2.43}, "agreement": "They agree on its sign, and span 0.16 eV (6% of ωB97M-V's).", "of_which_eV": {"spin–orbit": -0.23}}, "adiabatic_electron_affinity": {"eV": {"ωB97M-V": 2.78, "PBE0-D3(BJ)": 2.7, "r²SCAN-D4": 2.64, "B2GP-PLYP-D3(BJ)": 2.62, "CCSD(T)": 2.7}, "agreement": "They agree on its sign, and span 0.16 eV (6% of ωB97M-V's).", "of_which_eV": {"zero-point": 0.01, "spin–orbit": -0.14}}, "anion's_vertical_detachment_energy": {"eV": {"ωB97M-V": 2.83, "PBE0-D3(BJ)": 2.73, "r²SCAN-D4": 2.61, "B2GP-PLYP-D3(BJ)": 2.65, "CCSD(T)": 2.68}, "agreement": "They agree on its sign, and span 0.22 eV (8% of ωB97M-V's).", "of_which_eV": {"spin–orbit": -0.22}}, "the_ion's_relaxation_from_the_neutral's_structure_in_ωB97M-V_eV": -0.13, "the_extra_electron's_orbital_in_the_relaxed_anion_in_ωB97M-V": {"percent_on": {"Ir 5d": 56, "O 2p": 29, "Ir 6s": 6, "I 5p": 6}, "rms_radius_Å": 1.6, "note": "One of the two states is a broken-symmetry singlet, which can make this orbital too local.", "without_that_electron_it_is_a": "singlet"}}, "breaking": {"a_threshold_is": "The least energy that an electron has to bring, for two parts at rest in their lowest forms. An ion can appear later than that, since no barrier or rate of breaking is calculated, and attachment happens only at the molecule's resonances, which aren't calculated either. A negative threshold means that the step gives out energy. To break a bond into neutrals or an ion pair, an electron usually has to excite the molecule first, which can take several eV more than the energy given. Only the breaks that are listed were calculated, and another, such as one within a ligand or the loss of H2 or HX, may need less.", "breaks": [{"parts": [{"species": "IrI", "name": "iridium monoiodide", "spins": {"IrI": "triplet", "IrI⁺": "quartet", "IrI⁻": "quartet"}, "in_ωB97M-V_eV": {"adiabatic ionisation energy": 8.65, "adiabatic electron affinity": 1.87}}, {"species": "O", "name": "oxygen atom", "spins": {"O": "triplet", "O⁺": "quartet", "O⁻": "doublet"}, "in_ωB97M-V_eV": {"adiabatic ionisation energy": 13.79, "adiabatic electron affinity": 1.47}}], "thresholds": [{"bond dissociation energy at 0 K": "IrOI → IrI + O", "eV": {"ωB97M-V": 4.6, "PBE0-D3(BJ)": 4.78, "r²SCAN-D4": 5.28, "B2GP-PLYP-D3(BJ)": 5.08, "CCSD(T)": 5.05}, "agreement": "They agree on its sign, and span 0.68 eV (15% of ωB97M-V's).", "of_which_eV": {"zero-point": -0.07, "spin–orbit": -0.09}}, {"dissociative ionisation": "e⁻ + IrOI → IrI⁺ + O + 2 e⁻", "eV": {"ωB97M-V": 13.25, "PBE0-D3(BJ)": 13.28, "r²SCAN-D4": 13.74, "B2GP-PLYP-D3(BJ)": 13.59, "CCSD(T)": 13.53}, "agreement": "They agree on its sign, and span 0.49 eV (4% of ωB97M-V's).", "of_which_eV": {"zero-point": -0.07, "spin–orbit": 0.03}, "dissociation_energy_of_IrOI⁺_into_these_in_ωB97M-V_eV": 3.89}, {"dissociative ionisation": "e⁻ + IrOI → IrI + O⁺ + 2 e⁻", "eV": {"ωB97M-V": 18.38, "PBE0-D3(BJ)": 18.61, "r²SCAN-D4": 18.96, "B2GP-PLYP-D3(BJ)": 18.72, "CCSD(T)": 18.55}, "agreement": "They agree on its sign, and span 0.58 eV (3% of ωB97M-V's).", "of_which_eV": {"zero-point": -0.07, "spin–orbit": -0.08}, "dissociation_energy_of_IrOI⁺_into_these_in_ωB97M-V_eV": 9.03}, {"dissociative attachment": "e⁻ + IrOI → IrI⁻ + O", "eV": {"ωB97M-V": 2.73, "PBE0-D3(BJ)": 2.84, "r²SCAN-D4": 3.24, "B2GP-PLYP-D3(BJ)": 3.14, "CCSD(T)": 3.03}, "agreement": "They agree on its sign, and span 0.51 eV (19% of ωB97M-V's).", "of_which_eV": {"zero-point": -0.08, "spin–orbit": -0.01}, "dissociation_energy_of_IrOI⁻_into_these_in_ωB97M-V_eV": 5.51}, {"dissociative attachment": "e⁻ + IrOI → IrI + O⁻", "eV": {"ωB97M-V": 3.13, "PBE0-D3(BJ)": 3.41, "r²SCAN-D4": 3.79, "B2GP-PLYP-D3(BJ)": 3.7, "CCSD(T)": 3.66}, "agreement": "They agree on its sign, and span 0.66 eV (21% of ωB97M-V's).", "of_which_eV": {"zero-point": -0.07, "spin–orbit": -0.09}, "dissociation_energy_of_IrOI⁻_into_these_in_ωB97M-V_eV": 5.91}, {"ion pair": "e⁻ + IrOI → IrI⁺ + O⁻ + e⁻", "eV": {"ωB97M-V": 11.78, "PBE0-D3(BJ)": 11.92, "r²SCAN-D4": 12.25, "B2GP-PLYP-D3(BJ)": 12.21, "CCSD(T)": 12.14}, "agreement": "They agree on its sign, and span 0.47 eV (4% of ωB97M-V's).", "of_which_eV": {"zero-point": -0.07, "spin–orbit": 0.03}}]}, {"parts": [{"species": "IrO", "name": "iridium monoxide", "spins": {"IrO": "quartet", "IrO⁺": "quintet", "IrO⁻": "triplet"}, "in_ωB97M-V_eV": {"adiabatic ionisation energy": 9.36, "adiabatic electron affinity": 1.89}}, {"species": "I", "name": "iodine atom", "spins": {"I": "doublet", "I⁺": "triplet", "I⁻": "singlet"}, "in_ωB97M-V_eV": {"adiabatic ionisation energy": 10.32, "adiabatic electron affinity": 2.92}}], "thresholds": [{"bond dissociation energy at 0 K": "IrOI → IrO + I", "eV": {"ωB97M-V": 2.63, "PBE0-D3(BJ)": 2.81, "r²SCAN-D4": 3.1, "B2GP-PLYP-D3(BJ)": 2.89, "CCSD(T)": 2.98}, "agreement": "They agree on its sign, and span 0.47 eV (18% of ωB97M-V's).", "of_which_eV": {"zero-point": -0.02, "spin–orbit": -0.27}}, {"dissociative ionisation": "e⁻ + IrOI → IrO⁺ + I + 2 e⁻", "eV": {"ωB97M-V": 11.99, "PBE0-D3(BJ)": 12.09, "r²SCAN-D4": 12.24, "B2GP-PLYP-D3(BJ)": 12.35, "CCSD(T)": 12.25}, "agreement": "They agree on its sign, and span 0.36 eV (3% of ωB97M-V's).", "of_which_eV": {"zero-point": -0.03, "spin–orbit": -0.21}, "dissociation_energy_of_IrOI⁺_into_these_in_ωB97M-V_eV": 2.64}, {"dissociative ionisation": "e⁻ + IrOI → IrO + I⁺ + 2 e⁻", "eV": {"ωB97M-V": 12.95, "PBE0-D3(BJ)": 13.17, "r²SCAN-D4": 13.48, "B2GP-PLYP-D3(BJ)": 13.16, "CCSD(T)": 13.24}, "agreement": "They agree on its sign, and span 0.53 eV (4% of ωB97M-V's).", "of_which_eV": {"zero-point": -0.02, "spin–orbit": -0.48}, "dissociation_energy_of_IrOI⁺_into_these_in_ωB97M-V_eV": 3.6}, {"dissociative attachment": "e⁻ + IrOI → IrO⁻ + I", "eV": {"ωB97M-V": 0.74, "PBE0-D3(BJ)": 0.84, "r²SCAN-D4": 0.88, "B2GP-PLYP-D3(BJ)": 0.87, "CCSD(T)": 0.79}, "agreement": "They agree on its sign, and span 0.14 eV (19% of ωB97M-V's).", "of_which_eV": {"zero-point": -0.02, "spin–orbit": -0.02}, "dissociation_energy_of_IrOI⁻_into_these_in_ωB97M-V_eV": 3.52}, {"dissociative attachment": "e⁻ + IrOI → IrO + I⁻", "eV": {"ωB97M-V": -0.3, "PBE0-D3(BJ)": -0.16, "r²SCAN-D4": 0.09, "B2GP-PLYP-D3(BJ)": -0.02, "CCSD(T)": 0.04}, "agreement": "They disagree on its sign, and span 0.39 eV (130% of ωB97M-V's).", "of_which_eV": {"zero-point": -0.02, "spin–orbit": 0.03}, "dissociation_energy_of_IrOI⁻_into_these_in_ωB97M-V_eV": 2.48}, {"ion pair": "e⁻ + IrOI → IrO⁺ + I⁻ + e⁻", "eV": {"ωB97M-V": 9.07, "PBE0-D3(BJ)": 9.12, "r²SCAN-D4": 9.24, "B2GP-PLYP-D3(BJ)": 9.44, "CCSD(T)": 9.31}, "agreement": "They agree on its sign, and span 0.37 eV (4% of ωB97M-V's).", "of_which_eV": {"zero-point": -0.03, "spin–orbit": 0.1}}]}], "notes": ["In ωB97M-V the lowest dissociative ionisation here is e⁻ + IrOI → IrO⁺ + I + 2 e⁻, at 11.99 eV. It's the lowest in the other methods too.", "In ωB97M-V the lowest dissociative attachment here is e⁻ + IrOI → IrO + I⁻, at -0.30 eV. It's the lowest in the other methods too."]}, "structures": [{"species": "IrOI", "spin": "singlet", "⟨S²⟩_in_ωB97M-V": 0.4, "spins_relaxed": ["singlet", "triplet", "quintet"], "electronic_energies_of_other_low_spins_over_this_one_eV": {"triplet": {"ωB97M-V": 0.02, "PBE0-D3(BJ)": -0.02, "r²SCAN-D4": 0.03, "B2GP-PLYP-D3(BJ)": 0.04}}, "starts_relaxed": {"by the learned potential": 30, "by DFT": 15}, "in_ωB97X-D3(BJ)": {"parts": [{"part": "Ir", "count": 1, "Hirshfeld_charge_e": 0.21, "Hirshfeld_spin": 0.0}, {"part": "O", "count": 1, "distances_Å": {"Ir–O": 1.662}, "Hirshfeld_charge_e": -0.18, "Hirshfeld_spin": 0.0}, {"part": "I", "count": 1, "distances_Å": {"Ir–I": 2.463}, "Hirshfeld_charge_e": -0.03, "Hirshfeld_spin": 0.0}], "angles_degrees": {"I–Ir–O": [139]}, "zero_point_energy_eV": 0.086, "harmonic_wavenumbers_cm⁻¹": "104 235 1043", "atoms_Å": "Ir 0.000 0.000 0.000; O -0.307 0.535 1.543; I 1.432 -1.632 -1.163"}}, {"species": "IrOI⁺", "spin": "doublet", "⟨S²⟩_in_ωB97M-V": 1.22, "spins_relaxed": ["doublet", "quartet", "sextet"], "electronic_energies_of_other_low_spins_over_this_one_eV": {"quartet": {"ωB97M-V": 0.11, "PBE0-D3(BJ)": 0.09, "r²SCAN-D4": 0.1, "B2GP-PLYP-D3(BJ)": 0.05}}, "starts_relaxed": {"by the learned potential": 44, "by DFT": 17}, "in_ωB97X-D3(BJ)": {"parts": [{"part": "Ir", "count": 1, "Hirshfeld_charge_e": 0.61, "Hirshfeld_spin": 0.83}, {"part": "O", "count": 1, "distances_Å": {"Ir–O": 1.646}, "Hirshfeld_charge_e": -0.03, "Hirshfeld_spin": 0.58}, {"part": "I", "count": 1, "distances_Å": {"Ir–I": 2.41}, "Hirshfeld_charge_e": 0.42, "Hirshfeld_spin": -0.41}], "angles_degrees": {"I–Ir–O": [124]}, "zero_point_energy_eV": 0.086, "harmonic_wavenumbers_cm⁻¹": "113 262 1016", "atoms_Å": "Ir 0.000 0.000 0.000; O -0.296 1.262 1.015; I -1.695 -1.105 -1.310"}}, {"species": "IrOI⁻", "spin": "doublet", "⟨S²⟩_in_ωB97M-V": 0.81, "spins_relaxed": ["doublet", "quartet"], "electronic_energies_of_other_low_spins_over_this_one_eV": {"quartet": {"ωB97M-V": -0.02, "PBE0-D3(BJ)": 0.01, "r²SCAN-D4": 0.03, "B2GP-PLYP-D3(BJ)": 0.06}}, "starts_relaxed": {"by the learned potential": 44, "by DFT": 16}, "in_ωB97X-D3(BJ)": {"parts": [{"part": "Ir", "count": 1, "Hirshfeld_charge_e": -0.24, "Hirshfeld_spin": 0.63}, {"part": "O", "count": 1, "distances_Å": {"Ir–O": 1.71}, "Hirshfeld_charge_e": -0.38, "Hirshfeld_spin": 0.33}, {"part": "I", "count": 1, "distances_Å": {"Ir–I": 2.554}, "Hirshfeld_charge_e": -0.38, "Hirshfeld_spin": 0.04}], "angles_degrees": {"I–Ir–O": [146]}, "zero_point_energy_eV": 0.078, "harmonic_wavenumbers_cm⁻¹": "103 199 950", "atoms_Å": "Ir 0.000 0.000 0.000; O -0.496 0.692 1.483; I 1.502 -1.735 -1.121"}}], "notes_on_the_results": {"doubts": ["ωB97M-V is 0.53 eV from CCSD(T) for e⁻ + IrOI → IrI + O⁻ (and over 0.35 eV for 3 more thresholds), so the main value is unsure.", "CCSD(T) is unsure, since its triples move it by 0.82 eV for e⁻ + IrOI → IrI + O⁺ + 2 e⁻ (and over 0.6 eV for 4 more thresholds).", "The spin–orbit shift, which is only rough for a transition metal's ions, is 0.48 eV for e⁻ + IrOI → IrO + I⁺ + 2 e⁻.", "The methods disagree on the spin of IrOI: the triplet is lower in PBE0-D3(BJ), by up to 0.02 eV. The relaxed IrOI is taken as the singlet in every method.", "In ωB97M-V, IrOI is a mixture of spins (⟨S²⟩ is 0.40, against 0.00 for a pure singlet), and no energy is corrected for that.", "The quartet of IrOI⁺ lies too close to its doublet to be sure of its spin.", "In ωB97M-V, IrOI⁺ is a mixture of spins (⟨S²⟩ is 1.22, against 0.75 for a pure doublet), and no energy is corrected for that.", "The methods disagree on the spin of IrOI⁻: the quartet is lower in ωB97M-V, by up to 0.02 eV. The relaxed IrOI⁻ is taken as the doublet in every method.", "In the reference determinant of CCSD(T), IrOI⁻ is a mixture of spins (⟨S²⟩ is 0.99, against 0.75 for a pure doublet), which makes CCSD(T) and B2GP-PLYP-D3(BJ) less sure.", "The doublet of IrI⁻ lies too close to its quartet to be sure of its spin.", "The methods disagree on the spin of IrO: the doublet is lower in r²SCAN-D4, by up to 0.04 eV. The relaxed IrO is taken as the quartet in every method.", "In ωB97M-V, IrOI⁺ at the neutral's structure is a mixture of spins (⟨S²⟩ is 1.11, against 0.75 for a pure doublet), and no energy is corrected for that.", "In the reference determinant of B2GP-PLYP-D3(BJ), IrOI⁻ at the neutral's structure is a mixture of spins (⟨S²⟩ is 0.98, against 0.75 for a pure doublet), which makes B2GP-PLYP-D3(BJ) less sure.", "In ωB97M-V, IrOI at the anion's structure is a mixture of spins (⟨S²⟩ is 0.56, against 0.00 for a pure singlet), and no energy is corrected for that."]}, "run_times": ["search over shapes, conformers and spins, with the learned potential OrbMol-v2, 2 runs (2 to 3 atoms): 9 to 18 s each on 4 vCPUs (AMD EPYC).", "ωB97X-D3(BJ) relaxations of a neutral species, with its vibrations, and its single points in four functionals and with spin–orbit coupling, and its ions at that structure, its Hartree–Fock orbitals and its dipole in small fields, in PySCF, 5 runs (1 to 3 atoms): 36 to 1,635 s each on 4 vCPUs (AMD EPYC).", "CCSD(T) in a quadruple-zeta basis, in PySCF, 12 runs (2 to 3 atoms): 106 to 661 s each on 8 vCPUs (AMD EPYC, Intel Xeon).", "search over the ions' shapes, conformers and spins, with the learned potential OrbMol-v2 (3 atoms): 30 s on 4 vCPUs (Intel Xeon).", "ωB97X-D3(BJ) relaxations of a cation, with its vibrations, and its single points in four functionals and with spin–orbit coupling, in PySCF, 5 runs (1 to 3 atoms): 7 to 1,178 s each on 4 vCPUs (AMD EPYC).", "ωB97X-D3(BJ) relaxations of an anion, with its vibrations, and its single points in four functionals and with spin–orbit coupling, in PySCF, 5 runs (1 to 3 atoms): 10 to 1,647 s each on 4 vCPUs (AMD EPYC).", "CCSD(T) in a quadruple-zeta basis, in PySCF, 6 runs (1 atoms): 5 to 45 s each on 4 vCPUs (AMD EPYC).", "a repeat of two charges' ωB97M-V single points, for the orbital between them, in PySCF, 3 runs (3 atoms): 58 to 96 s each on 4 vCPUs (AMD EPYC)."]}